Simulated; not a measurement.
{"formula": "NaLi2AsO4", "space_group": "Pmn2_1", "property": "Bader charges", "method": {"name": "r²SCAN, with Bader's analysis of the density", "program": "our DFT code", "known_error": "In our tests on over 100 crystals, our DFT code's and VASP's mean charges of an element differed by 0.01 e in the median, and by about 0.3 e at most, in perchlorates, where our DFT code's match a calculation with all the electrons."}, "notes": ["A Bader charge is not an oxidation state: in a salt it's usually smaller, and in an alloy it also counts how the atoms share the space.", "Our own script averages the atoms' charges, and gives any maximum of the density on a bond between two like atoms of a non-metal or metalloid to those atoms.", "The remaining notes are on the crystal's structure and ground state.", "The gap in r²SCAN is typically 20 to 30% too narrow, by our tests."], "structure": {"cell": {"a": 6.999, "b": 5.174, "c": 5.025}, "sites": [["Na", "2a", 0, 0.2149, 0], ["Li", "4b", 0.2497, 0.3209, 0.4847], ["As", "2a", 0, 0.8105, 0.4751], ["O", "2a", 0, 0.1332, 0.5384], ["O", "2a", 0, 0.7691, 0.1399], ["O", "4b", 0.1977, 0.6722, 0.6044]], "relaxed_in": "r²SCAN", "starting_structure": "a calculated one from the Materials Project"}, "values": {"mean_charges_e": {"Na": 0.88, "Li": 0.9, "As": 2.8, "O": -1.37}, "mean_basin_volumes_Å3": {"Na": 8.5, "Li": 3.1, "As": 7.8, "O": 17.1}}, "ground_state": {"method": "r²SCAN", "program": "our DFT code", "energy_above_hull_meV_per_atom": 0, "magnetic_order": "none"}, "run_times": {"this_property": ["Our DFT code, r²SCAN single point with Bader charges (16 atoms, 200 k-points): 21 s on 4 vCPUs (AMD EPYC)."]}}